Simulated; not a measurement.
{"formula": "RbCuCoSe3", "space_group": "P2_1/m", "property": "plasma frequency and Fermi velocity", "method": {"name": "r²SCAN", "program": "The DFT code and BoltzTraP2 26.3.1", "known_error": "In our tests on 28 metals, its plasma frequencies missed the measured ones by 13% in the median and were mostly too high, most of all in the magnets Fe and FeSn, at 1.7 and 2.6 times the measured."}, "notes": ["BoltzTraP2 interpolated the bands from 1616 irreducible k-points. The sums over the Fermi surface are at 300 K, without spin–orbit coupling. The plasma frequency is Drude's, unscreened. All electrons are taken to have one mean free path λ, which isn't calculated. Correlations that make electrons heavier are left out."], "structure": {"cell": {"a": 8.521, "b": 3.667, "c": 9.736, "beta": 116.13}, "sites": [["Rb", "2e", 0.0274, 0.25, 0.2639], ["Cu", "2e", 0.528, 0.25, 0.5993], ["Co", "2e", 0.4747, 0.25, 0.1465], ["Se", "2e", 0.3543, 0.25, 0.8756], ["Se", "2e", 0.6668, 0.25, 0.426], ["Se", "2e", 0.72, 0.25, 0.8635]], "relaxed_in": "r²SCAN", "starting_structure": "a calculated one from the Open Quantum Materials Database"}, "values": {"plasma_frequency_eV": 1.77, "rms_fermi_velocity_1e5_m_per_s": 2.22, "resistivity_times_mean_free_path_1e-16_ohm_m2": 38.6, "lowest_plasma_frequency_eV": 0.34, "highest_plasma_frequency_eV": 2.64, "resistivity_times_mean_free_path_along_best_axis_1e-16_ohm_m2": 19.0, "resistivity_times_mean_free_path_along_worst_axis_1e-16_ohm_m2": 639}, "ground_state": {"method": "r²SCAN", "program": "dft", "energy_above_hull_meV_per_atom": 54, "magnetic_order": "none"}, "notes_on_the_results": {"notes": ["The plasma frequency is 2.64 eV along b, 1.50 along c and 0.34 normal to the bc plane, with a root mean square of 1.77. On their own k-mesh, these sums have 0.55 states per eV and atom at the Fermi level.", "The resistivity times λ is 19.0 × 10⁻¹⁶ Ω m² along b, 42.8 along c and 639 normal to the bc plane, with a harmonic mean of 38.6."]}, "run_times": {"this_property": ["r²SCAN single point with band energies, 8 runs (12 atoms, 168 k-points): from 20 s (bands at 80 k-points) to 65 s (bands at 808 k-points) on 16 vCPUs (Intel Xeon), summing to 6.0 min.", "BoltzTraP2, band interpolation and Boltzmann transport, 4 runs (12 atoms, 5 bands): from 3 s (80 irreducible k-points) to 13 s (1,616 irreducible k-points) on 4 vCPUs (AMD EPYC), summing to 23 s.", "Together these used 98 vCPU-minutes."]}}